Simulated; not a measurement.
{"formula": "Sr7SnP6", "space_group": "Ibam", "property": "refractive index and optical absorption", "method": {"name": "r²SCAN+rVV10 by independent particles, moved to HSE06's gap, without excitons, local fields, phonons or spin–orbit coupling", "program": "dft", "known_error": "In our tests on 54 crystals with direct gaps over 1.2 eV, it missed the refractive index measured below the gap by 3% on average, while Abbe numbers were about a quarter too high, and absorption near the edge was often only half the measured."}, "notes": ["The onsets share the error of HSE06's gap. In our tests on 150 semiconductors to which it gave 1 to 4 eV, HSE06 missed the measured gap by 0.3 eV on average, and was up to about 1 eV too narrow in ionic ones.", "The remaining notes are on the crystal's structure and ground state.", "The gap in r²SCAN+rVV10 is typically 20 to 30% too narrow, by our tests."], "caution": "Some of these results are doubtful; see the notes after them.", "values": {"refractive_index_at_long_wavelengths": 2.65, "electronic_permittivity": 7.01, "refractive_index_at_589_nm": 3.16, "refractive_index_at_589_nm_by_polarisation": {"along a": 3.3, "along b": 3.21, "along c": 2.95}, "birefringence_at_long_wavelengths": 0.152, "birefringence_at_589_nm": 0.344, "abbe_number": null, "onset_of_direct_absorption_at_1_per_μm_eV": 1.94, "onset_above_band_gap_eV": 0.27, "onset_of_direct_absorption_at_10_per_μm_eV": 2.55, "direct_absorption_at_589_nm_per_μm": 2.5, "efficiency_of_an_ideal_solar_cell_0.5_μm_thick_by_direct_absorption_percent": 21.7}, "structure": {"cell": {"a": 7.906, "b": 14.343, "c": 15.444}, "sites": [["Sr", "4a", 0, 0, 0.25], ["Sr", "8j", 0.2165, 0.0486, 0], ["Sr", "16k", 0.1222, 0.2848, 0.1301], ["Sn", "4b", 0.5, 0, 0.25], ["P", "8j", 0.1104, 0.8442, 0], ["P", "16k", 0.2008, 0.3868, 0.3191]], "relaxed_in": "r²SCAN+rVV10", "starting_structure": "a calculated one from the Alexandria database"}, "ground_state": {"method": "r²SCAN+rVV10", "program": "dft", "energy_above_hull_meV_per_atom": 89, "magnetic_order": "none"}, "notes_on_the_results": {"notes": ["Every transition is moved up by 0.33 eV, which makes the least direct gap 1.74 eV, as in HSE06. The band gap in HSE06 is 1.66 eV, and without phonons nothing is absorbed between the two.", "The transition across r²SCAN+rVV10's least direct gap, at Γ, is weak: its Kane energy 2|p|²/m is 0.81 eV, as a mean over polarisations (0.00 along a, 0.00 along b and 2.4 along c). That is summed over the 2 transitions within about 0.03 eV of the lowest. The first transition at that point whose mean Kane energy is 1 eV or more lies 0.21 eV higher.", "Some polarisation reaches 1 per μm at 1.77 eV, and at 2.00 eV all of them do, a spread of 0.23 eV. By axis, it is first reached at 1.94 eV along a, 2.00 eV along b and 1.77 eV along c.", "Up to 9 eV, the mean ε₂, smoothed by 0.1 eV, has a peak of 10 at 3.9 eV.", "Light of 589 nm lies above the direct gap, so the index there is the real part of a complex one, which we haven't tested and which can change fast with the wavelength. The mean index rises by 0.4547 from 656 to 486 nm, for an Abbe number of 4.7, which doesn't count, since the crystal absorbs at or near those wavelengths.", "Sunlight (AM1.5G) offers 23.6 mA/cm² above the band gap of 1.66 eV, of which a film 500 nm thick on a mirror, with no reflection at its front, absorbs 17.4 by direct transitions. With only the radiative loss of a perfect absorber with that gap, a film's efficiency would be 21.7%."]}, "run_times": {"this_property": ["HSE06 single point with band energies (28 atoms, 16 k-points, bands at 4 k-points): 34 s on 32 vCPUs (AMD EPYC).", "r²SCAN+rVV10 single point with independent-particle optics (28 atoms, 24 k-points, 12-point k-mesh for the optics, 336 bands, k·p interpolation between the k-points): 70 s on 16 vCPUs (AMD EPYC).", "r²SCAN+rVV10 single point with independent-particle optics (28 atoms, 24 k-points, 1 k-point for the optics, 115 empty bands): 33 s on 16 vCPUs (AMD EPYC).", "Together these used 46 vCPU-minutes."]}}